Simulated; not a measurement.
{"formula": "HgIn4SnS8", "space_group": "R3m", "property": "orbital make-up of the electronic states", "method": {"name": "r²SCAN, with Löwdin's projections of the states", "program": "our DFT code", "known_error": "In our tests on 61 crystals, our DFT code and VASP agreed within 0.05 eV on a centre and 1 point on a share nine times in ten, but another choice of orbitals often changes a share by 10 to 60% of itself, and typically moves a centre by 0.1 eV, or by 0.3 for an early metal's d and 0.7 for a metal's p."}, "notes": ["Our DFT code projects the states on free atoms' orbitals, made orthogonal by Löwdin's method, and our own script averages over energy, so counts and shares are approximate.", "A shell's centre is the mean energy of the middle 80% of its filled states, over all its element's atoms, and its marks are the means around their 10% and 90% points. Its count includes its share of the bonds, so a formally empty shell has one too.", "Energies are from the Fermi level, and states are counted down to −17 eV. A shell may have gaps between its marks, so its centre is a mean and needn't be a level. Weight in a distant band can pull a mark far out, and the centre too.", "Densities of states are of both spins, and are converged to about 5%, except beside narrow peaks and in dips. Those at the Fermi level are averaged over about 0.1 eV, so beside a steep edge they take in its tail.", "The rest of the states lies in shells that aren't named, such as most elements' outer s, or in no orbital, as between the atoms. Most metals' empty p shells aren't projected on, so their neighbours' counts and shares take in part of that weight.", "These states are calculated without spin–orbit coupling, which would split Hg 5d, In 5p and Sn 5p."], "structure": {"cell": {"a": 7.857, "c": 19.027}, "sites": [["Hg", "3a", 0, 0, 0], ["In", "3a", 0, 0, 0.239], ["In", "9b", 0.1696, 0.8304, 0.4527], ["Sn", "3a", 0, 0, 0.6213], ["S", "3a", 0, 0, 0.3762], ["S", "3a", 0, 0, 0.8619], ["S", "9b", 0.1567, 0.8433, 0.7109], ["S", "9b", 0.1728, 0.8272, 0.194]], "relaxed_in": "r²SCAN", "starting_structure": "a calculated one from the Alexandria database"}, "values": {"filled_shells": {"Hg 5d": {"electrons_per_atom": 9.9, "centre_eV": -7.74, "lower_mark_eV": -8.2, "upper_mark_eV": -6.0}, "In 5s": {"electrons_per_atom": 1.0, "centre_eV": -7.39, "lower_mark_eV": -14.0, "upper_mark_eV": -4.5}, "In 5p": {"electrons_per_atom": 1.5, "centre_eV": null, "lower_mark_eV": null, "upper_mark_eV": -3.2}, "Sn 5s": {"electrons_per_atom": 1.8, "centre_eV": -5.42, "lower_mark_eV": -9.8, "upper_mark_eV": -0.2}, "Sn 5p": {"electrons_per_atom": 1.7, "centre_eV": null, "lower_mark_eV": null, "upper_mark_eV": -2.8}, "S 3p": {"electrons_per_atom": 4.7, "centre_eV": -3.81, "lower_mark_eV": -6.9, "upper_mark_eV": -2.1}}, "states_at_the_fermi_level_per_eV_per_atom": 0.24, "mean_states_per_eV_per_atom_in_ranges_from_the_fermi_level": {"−1.5 to 0 eV": 0.096, "−0.3 to 0 eV": 0.26, "0 to 0.3 eV": 0.11, "0 to 1.5 eV": 0.28}, "shares_at_the_fermi_level_percent": {"S 3p": 54, "Sn 5s": 27, "In 5s": 7, "In 5p": 3, "Sn 5p": 1, "the rest": 8}, "states_at_the_fermi_level_per_eV_per_atom_of_its_element": {"Hg 5d": 0.01, "In 5s": 0.058, "In 5p": 0.027, "Sn 5s": 0.91, "Sn 5p": 0.031, "S 3p": 0.23}}, "ground_state": {"method": "r²SCAN", "program": "our DFT code", "energy_above_hull_meV_per_atom": 73, "magnetic_order": "none"}, "notes_on_the_results": {"notes": ["Part of In 5p lies far down, among the s bands, which pull its lower mark down to −14.2 eV, and can pull its centre too, which comes out at −7.35 eV, so neither is given as a value.", "Part of Sn 5p lies far down, among the s bands, which pull its lower mark down to −13.9 eV, and can pull its centre too, which comes out at −5.61 eV, so neither is given as a value.", "Within 1.5 eV of the Fermi level the density of states, per eV and atom and averaged over about 0.1 eV, is highest (0.51) at +1.45 eV. Unaveraged, it is under 0.002, as in a gap or a very light band, from about −1.87 to −1.47 eV."]}, "run_times": {"this_property": ["Our DFT code, r²SCAN single point with density of states (14 atoms, 6×6×6 k-mesh, 10×10×10 k-mesh for the density of states): 53 s on 16 vCPUs (Intel Xeon)."]}}